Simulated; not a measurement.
{"formula": "Cu3(SeO3)2Br2", "space_group": "C2/m", "property": "lattice thermal conductivity", "of": {"temperature_K": 300}, "method": {"name": "the phonons' Boltzmann equation with three-phonon, four-phonon and isotope scattering but none by spins, and wave-like tunnelling between branches, on forces from r²SCAN+rVV10", "program": "The DFT code, phono3py 4.13 and FourPhonon 1.3, with our own scripts for the force constants", "known_error": "In our test of r²SCAN+rVV10 near 300 K on 14 crystals of layers or chains, and none of molecules, it was typically a factor of 1.4 from the measured value, and mostly too high. None of those was a metal or a magnet, or held hydrogen."}, "notes": ["The crystal is taken as perfectly ordered, and any mixing of its elements on one kind of site, as in a solid solution, would usually lower the conductivity, and greatly if their masses differ widely.", "The conductivity is a mean over directions, for the perfect lattice as it is at 0 K, whether or not that survives to this temperature.", "The force constants were fitted to the forces in 54 randomly displaced supercells, with Born charges found by perturbation theory with PBEsol+U, on the crystal as relaxed in that, with a U of 7 eV on Cu.", "The forces are those of the antiferromagnetic state that was calculated, at 0 K. Heat that the spins carry is left out, and so is their scattering of phonons. That scattering would lower the lattice's part, above all where the spins are disordered. In our test at 300 K, MnF₂, MnO and MnTe, and NiO and Fe₂O₃ with a U, came out at 0.7 to 1.4 times their measured conductivities, but Cr₂O₃ at 3.4 times.", "The strongest bonds set the cubic forces' share, which says little of a loosely held atom.", "The carriers' medians are weighted by the heat that each mode carries, and that of the free path needn't be the product of the other two. These medians follow whichever modes still carry the heat, so more scattering can raise them.", "Branches are counted from the lowest at each wavevector.", "The phonons' mesh has 630 wavevectors, and a listed mode's share of the heat is that of all its equivalent wavevectors together. The modes nearest Γ also stand for the longer waves that the mesh misses, so their shares, and those of the lowest frequencies, depend on the mesh. The four-phonon rates are sampled at random, so the lifetime and share of a mode that is scattered mostly that way can be far off.", "Tunnelling between branches is in the conductivity, and is left out of the shares of the heat and of the medians.", "An element's sites are numbered in the order in which the structure lists them.", "The heat capacity and the diffusivity too are the vibrations' alone.", "Wavevectors q are in the reciprocal axes of the conventional cell.", "The remaining notes are on the crystal's structure and ground state.", "Without a U, the gap in r²SCAN+rVV10 of a compound with moments on an open d shell can be several times too narrow.", "r²SCAN+rVV10 can choose the wrong magnetic order, or give one to a crystal that really has none."], "caution": "Some of these results are doubtful; see the notes after them.", "structure": {"cell": {"a": 9.035, "b": 6.17, "c": 7.97, "beta": 108.84}, "sites": [["Cu", "2a", 0, 0, 0], ["Cu", "4i", 0.4036, 0, 0.1456], ["Se", "4i", 0.1665, 0, 0.7522], ["Br", "4i", 0.2859, 0, 0.3713], ["O", "4i", 0.3558, 0, 0.8739], ["O", "8j", 0.0882, 0.1915, 0.8648]], "relaxed_in": "r²SCAN+rVV10", "starting_structure": "a calculated one, made by putting other elements into a structure from the Materials Project or the Crystallography Open Database and relaxing it with the learned potential PET-OMat"}, "values": {"conductivity_W_per_m_K": 1.7, "conductivity_by_axis_W_per_m_K": {"a": null, "b": 3.2, "c": null}, "principal_conductivities_W_per_m_K": [null, null, 3.2], "isotopically_pure_conductivity_W_per_m_K": 1.7, "conductivity_in_100_nm_grains_W_per_m_K": 1.3, "frequency_below_which_heat_is_carried_in_100_nm_grains_cm-1": {"50%": 45, "90%": 175}, "percent_of_heat_by_the_lowest_three_branches_in_100_nm_grains": 57, "lattice_thermal_diffusivity_mm2_per_s": 0.82, "isochoric_heat_capacity_MJ_per_m3_K": 2.06, "heat_carriers": {"median_free_path_nm": 17, "median_speed_km_per_s": 2.2, "median_lifetime_ps": 5.6, "percent_of_heat_capacity_that_carries_half_the_heat": 0.75}, "frequency_below_which_heat_is_carried_cm-1": {"50%": 39, "90%": 161}, "percent_of_heat_by_frequency_cm-1": {"0 to 25": 27, "25 to 50": 36, "50 to 75": 8, "75 to 100": 5, "100 to 125": 8, "125 to 150": 4, "150 to 175": 4, "175 to 200": 2, "200 to 225": 0, "225 to 250": 1, "over 250": 4}, "percent_of_heat_by_branch": {"1": 18, "2": 24, "3": 25, "4": 3, "5": 2, "6": 1, "7 to 39": 28}, "modes_that_carry_the_most_heat": [{"branch": 3, "at": "q = (0, 1/9, 1/7)", "equivalent_wavevectors": 4, "frequency_cm-1": 38, "speed_km_per_s": 5.4, "lifetime_ps": 16, "percent_of_heat": 5.8}, {"branch": 3, "at": "q = (0, 1/9, 0)", "equivalent_wavevectors": 2, "frequency_cm-1": 37, "speed_km_per_s": 5.6, "lifetime_ps": 18, "percent_of_heat": 3.8}, {"branch": 2, "at": "q = (1/5, 0, 0)", "equivalent_wavevectors": 2, "frequency_cm-1": 16, "speed_km_per_s": 2.3, "lifetime_ps": 82, "percent_of_heat": 3.8}, {"branch": 2, "at": "q = (0, 1/9, 0)", "equivalent_wavevectors": 2, "frequency_cm-1": 16, "speed_km_per_s": 2.6, "lifetime_ps": 71, "percent_of_heat": 3.5}, {"branch": 3, "at": "q = (0, 1/9, 2/7)", "equivalent_wavevectors": 4, "frequency_cm-1": 41, "speed_km_per_s": 4.7, "lifetime_ps": 11, "percent_of_heat": 2.6}, {"branch": 3, "at": "q = (0, 0, 1/7)", "equivalent_wavevectors": 2, "frequency_cm-1": 18, "speed_km_per_s": 3.5, "lifetime_ps": 24, "percent_of_heat": 2.2}, {"branch": 2, "at": "q = (1/5, 0, −1/7)", "equivalent_wavevectors": 2, "frequency_cm-1": 19, "speed_km_per_s": 2.3, "lifetime_ps": 44, "percent_of_heat": 2.0}, {"branch": 1, "at": "q = (0, 0, 1/7)", "equivalent_wavevectors": 2, "frequency_cm-1": 6, "speed_km_per_s": 1.3, "lifetime_ps": 120, "percent_of_heat": 1.5}], "heat_capacity_weighted_anharmonic_linewidth_percent_of_frequency": 4.7, "cubic_forces_at_classical_thermal_displacements_percent_of_harmonic": 16, "four_phonon_percent_of_heat_carrying_phonons_scattering": 20, "tunnelling_percent_of_conductivity": 14}, "ground_state": {"method": "r²SCAN+rVV10", "program": "dft", "energy_above_hull_meV_per_atom": 0, "magnetic_order": "antiferromagnetic"}, "notes_on_the_results": {"notes": ["The direction of the lowest principal value lies 14° from the normal to a and b.", "The lowest value by direction isn't settled, since much of it is tunnelling between modes, which this method overestimates across weakly bound layers or chains. So only the highest counts as a value.", "The conductivity would be 29% higher without four-phonon scattering, and unchanged in the relaxation-time approximation.", "Our own correction for the longest sound waves, which phono3py's mesh samples poorly, gives 12% of the conductivity.", "The grains' walls are taken to scatter every phonon. The conductivity in grains includes 0.23 W/(m K) of tunnelling, which was calculated again with the walls' scattering added to the modes' widths.", "Tunnelling isn't calculated again for the mean values without four-phonon scattering and with one isotope of each element, but is held at 0.23 W/(m K).", "By the fitted force constants, the lowest optical mode at Γ is 52 cm⁻¹, with 66% of its kinetic energy on Br and 28% on Cu (21% on Cu1); and the lowest mode of the waves that double the cell, at q = (0, 0, 1/2), is 16 cm⁻¹, moving the atoms mostly along b, with 33% of its kinetic energy on Cu (22% on Cu2 and 10% on Cu1), 32% on Se, 18% on Br and 18% on O (11% on O2). Under 40 cm⁻¹ the fit can be off by tens of cm⁻¹, and can hide a weak instability. A mode can be low because its atoms are heavy, so these shares needn't show which atom is held most loosely.", "At 300 K its phonons are strongly damped. Heat then also shifts their frequencies, which is left out, and can change the value by a third or more.", "In its harmonic spectrum, by frozen waves, a mode at Γ or on the zone's boundary is too soft, beside the calculation's noise, to be sure of its frequency or that it's real."]}, "run_times": {"this_property": ["Drawing of randomly displaced supercells: 2 s on 4 vCPUs (Intel Xeon).", "r²SCAN+rVV10 single point, 58 runs (spin-polarised): from 28 s (104 atoms, 4 k-points) to 5.0 min (130 atoms, 2×2×2 k-mesh) on 16 vCPUs, summing to 94 min.", "PBEsol+U single point, 2 runs (26 atoms, 24 k-points, spin-polarised): 39 to 40 s each on 4 vCPUs (Intel Xeon).", "PBEsol+U search for the lowest filling of the orbitals (26 atoms, 8 k-points, spin-polarised, light settings): 55 s on 4 vCPUs (Intel Xeon).", "PBEsol+U relaxation, 3 runs (26 atoms, spin-polarised): from 13 s (90 k-points, 2 steps) to 82 s (48 k-points, 12 steps) on 16 vCPUs, summing to 1.9 min.", "PBEsol+U single point with band energies, 3 runs (26 atoms, 90 k-points, spin-polarised): from 32 s (bands at 10 k-points) to 54 s (bands at 20 k-points) on 16 vCPUs, summing to 2.1 min.", "PBEsol+U DFPT permittivity and Born charges with their ground state (26 atoms, 54 k-points, further k-points of its own for the field's response, spin-polarised): 6.9 min on 16 vCPUs (AMD EPYC).", "phono3py and FourPhonon, phonon Boltzmann transport with three-phonon scattering and randomly sampled four-phonon processes, after a fit of force constants to given forces (13 atoms, 630 three-phonon q-points): 5.7 min on 16 vCPUs (AMD EPYC).", "Together these used 30 vCPU-hours."]}}